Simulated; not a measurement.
{"formula": "IrPdZn5", "space_group": "P4/mmm", "property": "plasma frequency and Fermi velocity", "method": {"name": "r²SCAN", "program": "The DFT code and BoltzTraP2 26.3.1", "known_error": "In our tests on 28 metals, its plasma frequencies missed the measured ones by 13% in the median and were mostly too high, most of all in the magnets Fe and FeSn, at 1.7 and 2.6 times the measured."}, "notes": ["BoltzTraP2 interpolated the bands from 468 irreducible k-points. The sums over the Fermi surface are at 300 K, without spin–orbit coupling. The plasma frequency is Drude's, unscreened. All electrons are taken to have one mean free path λ, which isn't calculated. Correlations that make electrons heavier are left out."], "values": {"plasma_frequency_eV": 6.87, "rms_fermi_velocity_1e5_m_per_s": 9.27, "resistivity_times_mean_free_path_1e-16_ohm_m2": 10.3, "lowest_plasma_frequency_eV": 6.22, "highest_plasma_frequency_eV": 7.17, "resistivity_times_mean_free_path_along_best_axis_1e-16_ohm_m2": 9.39, "resistivity_times_mean_free_path_along_worst_axis_1e-16_ohm_m2": 12.7}, "structure": {"cell": {"a": 4.364, "c": 5.557}, "sites": [["Ir", "1a", 0, 0, 0], ["Pd", "1d", 0.5, 0.5, 0.5], ["Zn", "1b", 0, 0, 0.5], ["Zn", "4i", 0, 0.5, 0.2341]], "relaxed_in": "r²SCAN", "starting_structure": "a calculated one from the Alexandria database"}, "ground_state": {"method": "r²SCAN", "program": "dft", "energy_above_hull_meV_per_atom": 98, "magnetic_order": "none"}, "notes_on_the_results": {"notes": ["The plasma frequency is 7.17 eV in the ab plane and 6.22 along c, with a root mean square of 6.87. On their own k-mesh, these sums have 0.32 states per eV and atom at the Fermi level.", "The resistivity times λ is 9.39 × 10⁻¹⁶ Ω m² in the ab plane and 12.7 along c, with a harmonic mean of 10.3."]}, "run_times": {"this_property": ["r²SCAN single point with band energies, 2 runs (7 atoms, 400 k-points): 12 s (bands at 84 k-points) and 15 s (bands at 189 k-points) on 4 vCPUs (Intel Xeon).", "r²SCAN single point with band energies, 3 runs (7 atoms, 400 k-points): from 9 s to 16 s (both of those: bands at 320 k-points) on 16 vCPUs (Intel Xeon), summing to 35 s.", "BoltzTraP2, band interpolation and Boltzmann transport, 3 runs (7 atoms, 5 bands): from 9 s (84 irreducible k-points) to 14 s (468 irreducible k-points) on 4 vCPUs (AMD EPYC), summing to 32 s.", "Together these used 13 vCPU-minutes."]}}